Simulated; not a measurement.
{"fragment": "BH2", "formula": "BH2", "covered_by": "O*, 12 in the cell, or 11.8 a nm²", "face": "Ru(0001)", "about": "Part of a network of reactions for the thermal atomic layer deposition of Ru on itself. The slab was cut from the crystal at rev-vdW-DF2's lattice (a = 2.711, c = 4.276 Å), and is 6.4 Å thick, with its lowest 50% of atoms held. In rev-vdW-DF2's tests of this slab with Cl, CO and an adatom, a finer k-mesh than the energies' moved an energy of adsorption by up to 0.01 eV (0.5%), a wider cell (where the site was the same) by 0.01 eV (0.6%), and more held layers by 0.07 eV (3.3%), where the percentages are of those energies' mean size.", "method": "Plane-wave PAW DFT in our DFT code. rev-vdW-DF2 made the structures and vibrations, from starts that learned potentials proposed, and r²SCAN+rVV10, optB88-vdW and RPBE are single points on those structures. optB88-vdW is close kin to rev-vdW-DF2, so their agreement shows little. RPBE has no dispersion, so it binds large fragments too weakly, to the slab and to each other. A star marks what is adsorbed. Energies are electronic, with no zero-point energy unless they say so. PET-MAD ran with D3 dispersion. The slab is Ru64, with its lowest 32 atoms held, in a cell of 1.02 nm² by 22.5 Å, with a dipole correction. Its k-mesh is 2×2 shifted for structures and 3×3 shifted for energies, which are extrapolated from a Gaussian smearing of 0.2 eV. Each energy had a search for lower electronic states. rev-vdW-DF2's also tested for a magnet, and the other methods have spin only where it found one. In a bond or a structure the slab's atoms are marked (s) and the layer's (l), and z is from the slab's highest atom under the layer alone. Atoms count as bonded within 1.22 times the sum of their covalent radii plus 0.1 Å, and hollows of different stacking aren't told apart. Wavenumbers are with the slab held still, so by the reduced mass the stretch of a bond to one of its atoms is too low, by up to about half where that atom is much the lighter. The layer is held still too, so the stretch of a heavy atom's bond to one of its light atoms can be several times too low. The layer's copies are spectators, and whatever the equation names is added to them. Every structure has that same count, which stay whole on the slab but are arranged anew, and its energy is taken against the layer alone, as its own search arranged it, which needn't be the lowest way. What is added can squeeze the spectators into the rest of a small cell, which can cost more than on a wide face at this coverage. Only a metal atom that is added, bare or in a complex, may bond to spectators, and not if one of its ligands is their like. Any other bond to one counts as another species, and so as another step. Whether such a layer would form, or last at a process's temperature, isn't tested here.", "the_layer_alone_in_rev-vdW-DF2": {"copies_by_their_bonds": {"O to 3 Ru": 12}}, "known_errors": ["Against 9 binding energies of H, O and small molecules on Ru, Rh and Ir, derived from measurements, the mean absolute error was 0.33 eV (29% of the mean size) in rev-vdW-DF2, 0.49 (43%) in r²SCAN+rVV10, 0.33 (29%) in optB88-vdW and 0.29 (25%) in RPBE. In rev-vdW-DF2, all of them were too strong. RPBE's error is mostly that of NH₃ and two alkanes, which it binds too weakly or not at all. In rev-vdW-DF2, 7 differences between them of over 0.2 eV (0.61 on average) were 25% off, and 100% had the right sign. So rev-vdW-DF2 missed our pass mark (0.2 eV and 25%, with differences under 50% off and 85% right in sign). Trends between faces are barely tested. No measured case had a halogen, a precursor or a large ligand, or was on Mo or a compound.", "That check is of clean faces. Among spectators only two values were checked, water's binding among O on Ru and CO's barrier to burning among O on Rh (with 0.44 of a layer, against the measured 0.5), and the mean absolute error was 0.18 eV (20% of the mean size) in rev-vdW-DF2, 0.33 (37%) in r²SCAN+rVV10, 0.18 (21%) in optB88-vdW and 0.27 (30%) in RPBE. These are too few for a pass.", "A lower arrangement may exist. A fragment that is no step's reactant has seldom had such a start.", "Of 161 random states and tops on covered faces, a search twice as long from another seed found one lower by over 0.1 eV for 29 (18%), by 1.12 eV at most, and only a higher one for 25. It found one for 1 of the 2 that had none.", "In 14 random cases with no spin in the narrower cells, VASP's r²SCAN+rVV10 gave the saddles' heights over their two ends within 0.008 eV of this program's on average (1.0% of their mean size), and 0.04 eV at worst."], "search": "The learned potential PET-MAD relaxed 72 starts, and then 32 changes to the lowest. Some were set aside, as it bonded to a spectator (22 starts). Another learned potential relaxed the lowest again. DFT relaxed 4 of the proposed structures.", "reaction": "BH3(g) → BH2* + 0.5 H2(g)", "its_energy_eV": {"covered": {"rev-vdW-DF2": -1.38, "r²SCAN+rVV10": -1.56, "optB88-vdW": -1.2, "RPBE": -0.82, "range": "0.74 eV, 60% of their mean size (0.36 eV without RPBE)", "signs": "agree"}, "clean": {"rev-vdW-DF2": -2.3, "r²SCAN+rVV10": -2.56, "optB88-vdW": -2.09, "RPBE": -1.78}}, "rise_from_the_clean_face_eV": {"rev-vdW-DF2": 0.92, "r²SCAN+rVV10": 0.99, "optB88-vdW": 0.89, "RPBE": 0.96, "range": "0.10 eV, 11% of their mean size (0.10 eV without RPBE)", "signs": "agree"}, "in_rev-vdW-DF2": {"bonded": "B to 3 Ru; H to 1 Ru", "bonded_on_the_clean_face": "B to 3 Ru; H to 1 Ru (×2)", "bonds_to_the_slab_Å": {"B1–Ru(s)": [2.14, 2.18, 2.18], "H3–Ru(s)": [1.73]}, "own_bonds_Å": {"B1–H2": 1.2, "B1–H3": 1.37}, "bader_charge_e": 0.06, "bader_charges_e": {"B1": 0.89, "H2": -0.5, "H3": -0.33}, "work_function_eV": {"the_layer_alone": 6.48, "with_it": 6.37}, "wavenumbers_cm-1": "348 357 490 538 670 709 1360 1714 2591", "to_the_nearest_spectators_Å": ["B1–O(l) 2.76", "B1–O(l) 2.77", "B1–O(l) 2.83"], "structure_Å": "B1 0.00 0.00 1.49; H2 0.34 0.19 2.62; H3 -1.18 -0.68 1.62; Ru(s) -1.24 -0.71 -0.12; Ru(s) 1.45 -0.71 0.03; Ru(s) 0.11 1.62 0.03; O(l) 1.47 -2.32 1.21; O(l) -1.28 2.44 1.21; O(l) 1.47 2.41 1.25"}, "run_times": ["a search for a fragment's layers with the learned potential PET-MAD (82 atoms): 707 s on 16 vCPUs (AMD EPYC).", "anneals by molecular dynamics, and relaxations with a learned potential, and not DFT (76 atoms): 113 s on one shared H100.", "relaxations with a learned potential, and not DFT, 2 runs (76 to 79 atoms): 1 to 2 s each on one shared H100.", "rev-vdW-DF2 relaxation of a slab in our DFT code, 8 runs (76 to 79 atoms): 34 to 129 s each on 16 vCPUs (AMD EPYC, Intel Xeon).", "rev-vdW-DF2 single point on a slab in our DFT code, with a search for lower electronic states, 3 runs (76 to 79 atoms): 17 to 245 s each on 16 vCPUs (AMD EPYC).", "a search for a fragment's poses with the learned potential PET-MAD (67 atoms): 75 s on 16 vCPUs (AMD EPYC).", "a search for a fragment's poses among spectators with the learned potential PET-MAD (79 atoms): 155 s on 16 vCPUs (Intel Xeon).", "r²SCAN+rVV10 single point on a slab in our DFT code, with a search for lower electronic states, 2 runs (76 to 79 atoms): 132 to 142 s each on 16 vCPUs (AMD EPYC).", "optB88-vdW single point on a slab in our DFT code, with a search for lower electronic states, 2 runs (76 to 79 atoms): 44 to 50 s each on 16 vCPUs (AMD EPYC).", "RPBE single point on a slab in our DFT code, with a search for lower electronic states, 2 runs (76 to 79 atoms): 33 to 38 s each on 16 vCPUs (AMD EPYC).", "rev-vdW-DF2 force constants of an adsorbate by finite differences in our DFT code (79 atoms): 262 s on 16 vCPUs (AMD EPYC)."]}